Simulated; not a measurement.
{"property": "migration barrier of a dopant or an impurity", "host": "HfO2", "host_structure": "monoclinic", "guest": "Cr", "defect": "interstitial Cr", "charge": 3, "unpaired_electrons": 3, "choice_of_charge": "A rough first look in r²SCAN tried the charges +3, +2, +1 and 0. This one was taken as the lowest of those over part of the gap. It needn't be the stable one at a given Fermi level.", "definition": "The highest point of the lowest path that was found on which the guest can travel without end in at least one direction, counted from the defect's lowest form (a form is a relaxed local minimum), at a fixed charge and spin. As for diffusion in equilibrium, the path needn't pass through that form, though a guest that starts there has to get out of it first. The guest may take a host atom's site while that atom stays beside it (within 3.3 Å for the lowest form, unless the path has a lower one, and about 4.7 Å on the way, or 0.3 Å more in the larger cell). It leaves out the energy to form the defect, and any trapping at others.", "method": "Plane-wave PAW DFT in our DFT code, on the host's r²SCAN lattice, with the supercell fixed and all atoms free. Forms were relaxed from many starts and joined by climbing-image elastic bands, in r²SCAN at 420 eV, in 96 sites with one mean-value k-point. The search then went on from its low forms and hops in 240 sites with the Γ point. In all it took 149 relaxations and 107 bands in r²SCAN. r²SCAN's barrier is from single points on the deciding structures, at 520 eV with one mean-value k-point. HSE06's adds to each of those the change from r²SCAN to HSE06 in the 96-site cell, where both relaxed the forms and the bands. HSE06 had no search of its own. The number of unpaired electrons was held, and a path on which it changes could be lower. A charged cell has a uniform background, and no correction, which would nearly cancel in a barrier. There is no zero-point, thermal, spin–orbit or added dispersion term.", "known_errors": "Against measured barriers of interstitials, r²SCAN missed 13 in covalent semiconductors, mostly silicon, by 0.11 eV on average (at worst 0.75 too low); 5 of H, Li and He in TiO₂, SnO₂ and In₂O₃ by 0.42 eV on average (at worst 1.15 too low); and 10 loosely measured ones, most in nitrides, by 0.43 eV on average (at worst 1.15 too low). HSE06 did about as well. None was of a halogen or in HfO₂, ZrO₂ or Al₂O₃, and a measured barrier can include trapping or be along a harder direction. The search can miss a lower form or path. A second one, with other random starts and twice the effort, moved 3 of 97 barriers by over 0.1 eV. VASP, on the same structures, came within 0.02 eV of 18 r²SCAN barriers of closed-shell defects in hosts with a gap, on average, and 0.11 at worst.", "migration_barrier_eV": {"r2SCAN": 2.56, "HSE06": 2.55}, "r2SCAN_barrier_is_for_travel": "along [1 0 1]", "directions": {"about": "These are r²SCAN's as relaxed, and those by extent count from form A. Directions and planes are in the conventional cell, and stand for their equivalents, which together may span more dimensions than one path does. All but the lowest had a lighter search, and so are upper bounds.", "r2SCAN_barriers_by_extent_of_travel_eV": {"along [1 0 1]": 2.56, "in all three dimensions": 3.1}}, "path": {"about": "Structures and energies here are r²SCAN's as relaxed, before the final single points, and energies count from form A. A letter stands for all of a form's copies by symmetry, and a hop may be taken either way. Up to five of the lowest forms are listed, with those on the path. Other atoms than those named may lie well off their sites.", "forms": {"A": {"r2SCAN_energy_eV": 0.0, "is": "Cr between the sites. Nearest to the guest are 4 O at 1.91 to 1.92 Å and 2 O at 2.17 to 2.19 Å."}, "B": {"r2SCAN_energy_eV": 0.23, "is": "Cr between the sites. Nearest to the guest are 6 O at 1.88 to 2.12 Å."}, "C": {"r2SCAN_energy_eV": 1.09, "is": "Cr 0.7 Å from a site of Hf, with a displaced Hf atom 2.5 Å from it. Nearest to the guest are 4 O at 1.80 to 2.06 Å."}, "D": {"r2SCAN_energy_eV": 1.66, "is": "Cr between the sites, with a displaced Hf atom 2.9 Å from it. Nearest to the guest are 5 O at 1.83 to 2.02 Å."}, "E": {"r2SCAN_energy_eV": 1.92, "is": "Cr between the sites. Nearest to the guest are 6 O at 1.85 to 2.12 Å."}}, "hops": [{"hop": 1, "between": ["B", "A"], "largest_moves": "Cr by 1.2 Å", "r2SCAN_energies_along_it_eV": [0.23, 0.44, 0.68, 0.11, 0.0]}, {"hop": 2, "between": ["B", "C"], "largest_moves": "Cr by 2.3 Å and Hf by 1.8 Å", "r2SCAN_energies_along_it_eV": [0.23, 2.33, 2.56, 2.23, 1.83, 1.66, 1.09], "is_the_highest": true, "its_moments_or_occupations_change_on_the_way": true}, {"hop": 3, "between": ["B", "C"], "largest_moves": "Cr by 2.9 Å and Hf by 1.8 Å", "r2SCAN_energies_along_it_eV": [0.23, 1.65, 2.11, 2.52, 2.24, 2.07, 1.09]}], "a_sequence_of_hops_that_repeats": [1, 2, 3, 1], "at_the_highest_saddle": "Nearest to the guest are 4 O at 1.79 to 2.00 Å."}, "r2SCAN_as_relaxed_by_sites_in_the_supercell_eV": {"96": 2.62, "240": 2.56, "96, for the larger cell's form and saddle": 2.61}, "structures": {"about": "The cells are the host's r²SCAN ones. The atoms are those within 4.5 Å of the guest, in Å from it, as r²SCAN relaxed them. The saddle needn't lie beside the lowest form.", "space_group": "P2_1/c (14)", "conventional_cell_ang": [[5.114, 0.0, 0.0], [0.0, 5.182, 0.0], [-0.871, 0.0, 5.223]], "supercell_ang": [[-3.373, 10.363, -10.446], [3.373, 10.363, 10.446], [14.471, 0.0, 5.223]], "lowest_form": ["Cr 0.00 0.00 0.00", "O -0.07 -0.80 -1.74", "O 0.08 0.79 1.74", "O -0.56 -1.65 0.82", "O 0.56 1.65 -0.82", "O -1.93 1.00 0.03", "O 1.94 -1.01 -0.03", "Hf -1.93 -0.27 1.74", "Hf 1.94 0.27 -1.74", "Hf 1.33 2.46 1.10", "Hf -1.32 -2.47 -1.10", "O -2.89 -1.31 -0.06", "O 2.90 1.31 0.06", "Hf -1.22 2.82 -1.12", "Hf 1.23 -2.82 1.12", "O -1.86 1.34 -2.53", "O 1.86 -1.34 2.53", "O -0.44 3.42 0.80", "O 0.44 -3.42 -0.80", "O 0.98 0.88 -3.45", "O -0.97 -0.88 3.46", "Hf -3.43 0.16 -1.54", "Hf 3.43 -0.17 1.54", "Hf -0.80 -0.19 -3.72", "Hf 0.80 0.19 3.72", "O -2.34 -1.35 -2.70", "O 2.34 1.35 2.71", "O -2.78 1.33 2.73", "O 2.78 -1.33 -2.73", "O -3.37 -1.40 2.60", "O 3.37 1.40 -2.60"], "highest_saddle": ["Cr 0.00 0.00 0.00", "O -1.10 1.25 0.65", "O -1.36 -1.28 -0.23", "O 0.93 -1.08 1.24", "O 1.21 -1.00 -1.24", "O 1.75 1.45 -0.98", "O 1.45 1.69 1.49", "Hf 2.66 0.16 0.51", "Hf 0.31 -2.71 0.01", "O -0.51 1.96 -1.86", "Hf 0.27 2.80 0.03", "Hf 0.70 0.53 -2.74", "Hf -2.85 0.13 0.48", "O -2.01 -0.58 2.30", "O -1.03 -0.59 -2.90", "O -0.52 -3.21 -1.85", "Hf -2.22 -2.08 -2.19", "O -3.35 1.57 -0.96", "Hf -0.98 0.28 3.75", "O 3.63 -1.42 -0.29", "O 3.23 -0.56 2.36", "O -3.75 -0.97 -1.15", "O -1.49 3.78 -0.25", "O -1.38 2.16 3.30", "Hf 2.91 -2.06 -2.18", "O 1.39 -3.57 1.67", "O -0.96 -4.03 0.76", "O 1.85 -3.67 -0.97", "O 0.51 -1.05 4.06", "Hf 2.07 -2.07 3.05", "O 1.78 -1.02 -3.83", "Hf -2.22 3.09 -2.15", "O -3.77 1.64 1.67"]}, "warnings_in_any_run_including_those_set_aside": {"cutoff_below_recommended": "The cutoff of 420 eV is below the recommended 500 eV.", "changed_orbitals": "An atom's p, d or f electrons moved to other orbitals or atoms between two SCF runs.", "changed_spin": "The magnetic moment of an atom or the cell changed by 0.8 Bohr magnetons between two SCF runs.", "neb_electronic_states": "The barrier may be based on energies from two different electronic states.", "neb_end_point": "The last end point is at least 2.823 eV higher than another geometry on the same side of the energy maximum, so the barrier from this end point is underestimated."}, "run_times": ["a first look at one charge, with several r²SCAN relaxations side by side, in our DFT code (97 atoms): 1,151 s on 16 vCPUs (AMD EPYC).", "a stretch of the search, which is many r²SCAN relaxations and elastic bands, in our DFT code, 10 runs (97 to 241 atoms): 760 to 8,053 s each on 16 vCPUs (AMD EPYC).", "r²SCAN single point, in our DFT code, 4 runs (97 atoms): 41 to 63 s each on 16 vCPUs (AMD EPYC).", "r²SCAN single point, at the higher cutoff and on the finer mesh, in our DFT code, 4 runs (241 atoms): 293 to 376 s each on 16 vCPUs (AMD EPYC).", "relaxations in r²SCAN and then in HSE06, in our DFT code (97 atoms): 468 s on 16 vCPUs (AMD EPYC).", "elastic bands in r²SCAN and then in HSE06, with their ends' relaxations, in our DFT code, 3 runs (97 atoms): 2,712 to 2,889 s each on 16 vCPUs (AMD EPYC).", "elastic bands in r²SCAN and then in HSE06, with their ends' relaxations, in our DFT code (97 atoms): 2,282 s on 32 vCPUs (AMD EPYC).", "HSE06 single point, in our DFT code (97 atoms): 287 s on 16 vCPUs (AMD EPYC)."]}